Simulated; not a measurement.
{"formula": "MnPd3Al2", "space_group": "P4/mmm", "property": "magnetic ground state among collinear orders", "method": {"name": "r²SCAN", "program": "dft", "known_error": "On metals of V to Ni other than oxides and halides in our tests, it told rightly whether a magnet has a net moment or is an antiferromagnet in 82 of 96, made strong magnets' net moments 14% too large on average, and gave moments to 13 of 22 that have no magnetic order. Its competing phases and elements may have used any of our builds. Put on one zero, their energies agreed within 0.13 meV per atom in nine of ten, but about one magnetic run in fifty ended in another state."}, "notes": ["The moments are spins alone, and a site's is that within a sphere whose radius is about 0.4 of its atom's shortest bond.", "Plain r²SCAN's moments in the antiferromagnetic metals that we tested were about right where the measured ones are large, but 1 to 2 μB too high where those are about 2 μB or less. Plain r²SCAN also gives moments, small or large, to many metals that have no magnetic order."], "caution": "Some of these results are doubtful; see the notes after them.", "structure": {"cell": {"a": 2.997, "c": 9.672}, "sites": [["Mn", "1a", 0, 0, 0], ["Pd", "1d", 0.5, 0.5, 0.5], ["Pd", "2h", 0.5, 0.5, 0.1831], ["Al", "2g", 0, 0, 0.3369]], "relaxed_in": "r²SCAN", "starting_structure": "a calculated one from the Alexandria database"}, "values": {"magnetic_order": "antiferromagnetic", "kind_of_order_is_decided_in_this_method": true, "net_moment_μB_per_formula_unit": 0.0, "site_moments_μB": {"Mn": [4.23, -4.23]}, "list_of_orders": [{"order": "the ground state's order (spins opposed in all of the Mn–Mn pairs at 3.03 Å, none at 4.29 Å and all at 9.46 Å)", "energy_meV_per_magnetic_atom": -63}, {"order": "spins opposed in all of the Mn–Mn pairs at 3.03 Å, none at 4.29 Å and half at 9.46 Å", "energy_meV_per_magnetic_atom": -45}, {"order": "spins opposed in all of the Mn–Mn pairs at 3.03 Å, none at 4.29 Å and none at 9.46 Å", "energy_meV_per_magnetic_atom": -26}, {"order": "spins opposed in half of the Mn–Mn pairs at 3.03 Å, all at 4.29 Å and all at 9.46 Å", "energy_meV_per_magnetic_atom": -21}, {"order": "parallel spins", "energy_meV_per_magnetic_atom": 0}]}, "ground_state": {"method": "r²SCAN", "program": "dft", "energy_above_hull_meV_per_atom": 18}, "notes_on_the_results": {"notes": ["By their coarse meshes of k-points, the list's energies can be several meV off.", "Spins are opposed in all of the Mn–Mn pairs at 3.00 Å and in none at 4.24 Å. The spins form alternating (111) layers, 2.1 Å apart.", "This is the lowest state found from eight collinear starts. The list's distances and energies, per Mn, are from rougher runs with fewer k-points, on the structure relaxed from parallel spins. With the two compared states relaxed and with the full k-points, this state lies 75 meV per Mn below parallel spins. The list leaves out further states, from −19.8 up."]}}